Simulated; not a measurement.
{"formula": "NiCo2MnTe6", "space_group": "R3", "property": "relaxed structure and formation energy", "method": {"name": "r²SCAN", "program": "dft", "known_error": "On magnetic metals in our tests, it missed measured formation enthalpies by 0.08 eV per atom and volumes by 2% on average. Its competing phases and elements may have used any of our builds. Put on one zero, their energies agreed within 0.13 meV per atom in nine of ten, but about one magnetic run in fifty ended in another state."}, "notes": ["A learned potential took the relaxation's first steps, and DFT finished it. No distortion of lower symmetry was looked for, except any that an order of spins or orbitals brings, so the crystal may be unstable against one.", "The values with spin–orbit coupling rest on a further run, with no atom moved and the spins started along c. All the others leave it out.", "The hull is built from a list of measured and predicted phases of these elements, in the same method. Most of those were relaxed by a learned potential and then loosely by DFT, which in a few left the potential's cell as it was.", "In our tests the cohesive energies of 22 transition metals missed by 0.4 eV per atom on average, and a compound carries its elements' errors in proportion.", "The states at the Fermi level are averaged over about 0.1 eV.", "A label such as Co1 counts that element's sites, in the structure's order.", "Our list of phases has no other structure of this formula, so none was compared.", "r²SCAN can give a metal moments that are too large, or that the real one lacks, and can choose the wrong order."], "structure": {"cell": {"a": 6.752, "c": 16.971}, "sites": [["Ni", "3a", 0, 0, 0], ["Co", "3a", 0, 0, 0.1918], ["Co", "3a", 0, 0, 0.6856], ["Mn", "3a", 0, 0, 0.5015], ["Te", "9b", 0.0103, 0.3417, 0.2635], ["Te", "9b", 0.0308, 0.6812, 0.7604]], "relaxed_in": "r²SCAN", "before_relaxation": {"source": "a calculated one from the Alexandria database", "space_group": "R3", "cell": {"a": 6.774, "c": 16.26}, "sites": [["Ni", "3a", 0, 0, 0], ["Co", "3a", 0, 0, 0.1785], ["Co", "3a", 0, 0, 0.6775], ["Mn", "3a", 0, 0, 0.5025], ["Te", "9b", 0.0078, 0.3352, 0.2576], ["Te", "9b", 0.0136, 0.6748, 0.7566]]}}, "values": {"formation_energy_eV_per_atom": -0.161, "energy_above_hull_meV_per_atom": 110, "cohesive_energy_eV_per_atom": 3.26, "band_gap_eV": 0.0, "states_at_fermi_level_per_eV_per_atom": 0.37, "unenhanced_sommerfeld_coefficient_mJ_per_K2_per_mol_of_atoms": 0.88, "density_g_per_cm3": 7.41, "volume_Å3_per_atom": 22.34, "magnetic_order": "ferromagnetic", "kind_of_order_is_decided_in_this_method": true, "net_moment_μB_per_formula_unit": 5.42, "formation_energy_with_spin_orbit_eV_per_atom": -0.159, "band_gap_with_spin_orbit_eV": 0.0, "states_at_fermi_level_with_spin_orbit_per_eV_per_atom": 0.4, "dimensions_of_bonding": 3, "is_polar": true, "nearest_neighbours_Å": {"Co–Te": 2.58, "Ni–Te": 2.58, "Mn–Te": 2.72}, "neighbours": {"Ni": "6 Te (3 at 2.58 and 3 at 2.63 Å) [NiTe₆ octahedron, angles 83 to 101°]", "Co1": "6 Te (3 at 2.58 and 3 at 2.67 Å) [CoTe₆ octahedron, angles 85 to 100°]", "Co2": "6 Te (3 at 2.60 and 3 at 2.66 Å) [CoTe₆ octahedron, angles 83 to 98°]", "Mn": "6 Te at 2.72 Å [MnTe₆ octahedron, angles 84 to 100°]", "Te1": "2 Co at 2.58 and 2.66 Å, 1 Ni at 2.58 Å and 1 Mn at 2.72 Å", "Te2": "2 Co at 2.60 and 2.67 Å, 1 Ni at 2.63 Å and 1 Mn at 2.72 Å"}, "shortest_distances_of_other_pairs_Å": {"Co–Mn": 3.12, "Ni–Co": 3.25}, "lowest_mixture_of_other_formulas": [{"formula": "Ni3Co3Te8", "space_group": "R-3m", "share_of_atoms": 0.35, "formation_energy_eV_per_atom": -0.197, "structure_is_from": "Alexandria"}, {"formula": "CoTe2", "space_group": "Pnnm", "share_of_atoms": 0.3, "formation_energy_eV_per_atom": -0.167, "structure_is_from": "the Materials Project"}, {"formula": "MnTe", "space_group": "P4/nmm", "share_of_atoms": 0.2, "formation_energy_eV_per_atom": -0.607, "structure_is_from": "our own calculations"}, {"formula": "NiCoTe4", "space_group": "P2/m", "share_of_atoms": 0.15, "formation_energy_eV_per_atom": -0.205, "structure_is_from": "the Materials Project"}], "energy_above_that_mixture_meV_per_atom": 110}, "notes_on_the_results": {"notes": ["Through its 6 Te, Ni shares a face with 1 Co, edges with 3 Co, and corners with 3 Co and 6 Mn. Through its 6 Te, Co1 shares a face with 1 Ni, edges with 3 Mn, and corners with 3 Ni and 6 Co (Co–Te–Co 131 to 136°). Through its 6 Te, Co2 shares a face with 1 Mn, edges with 3 Ni, and corners with 6 Co (Co–Te–Co 131 to 136°) and 3 Mn. Through its 6 Te, Mn shares a face with 1 Co, edges with 3 Co, and corners with 6 Ni and 3 Co.", "The formation energy is relative to ferromagnetic fcc Ni, ferromagnetic fcc Co (lower in r²SCAN than its usual form), antiferromagnetic δ-Mn (lower in r²SCAN than its usual form) and trigonal Te.", "The MnTe in the mixture lies 49 meV per atom below its usual form, which is in space group P6_3/mmc (COD 1537607)."]}, "run_times": {"relaxation_and_ground_state": ["The learned potential PET-OMat, first guess at the structure, which DFT may not use (10 atoms): 10 s on 4 vCPUs (AMD EPYC).", "r²SCAN single point, 2 runs (10 atoms, spin-polarised): 16 s (50 k-points) and 18 s (98 k-points, light settings) on 4 vCPUs (AMD EPYC).", "r²SCAN single point, 44 runs (spin-polarised): from 10 s (10 atoms, 6×6×6 k-mesh, light settings) to 89 s (20 atoms, 108 k-points, light settings) on 16 vCPUs, summing to 24 min.", "r²SCAN relaxation, 3 runs (spin-polarised): from 37 s (10 atoms, 162 k-points, 7 steps) to 52 s (20 atoms, 108 k-points, 8 steps) on 16 vCPUs (AMD EPYC), summing to 2.2 min.", "r²SCAN single point with band energies (10 atoms, 432 k-points, bands at 172 k-points, spin-polarised): 58 s on 16 vCPUs (AMD EPYC).", "r²SCAN single point with density of states (10 atoms, 98 k-points, 784-point k-mesh for the density of states, spin-polarised): 32 s on 16 vCPUs (AMD EPYC).", "r²SCAN+SOC single point with density of states (10 atoms, 98 k-points, 784-point k-mesh for the density of states): 91 s on 16 vCPUs (AMD EPYC).", "Together these used 7.9 vCPU-hours."]}}